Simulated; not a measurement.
{"formula": "YbZn3O4", "space_group": "Cmmm", "property": "magnetic ground state among collinear orders", "method": {"name": "r²SCAN", "program": "dft", "known_error": "On compounds of Ce, Yb and the actinides in our tests, it told rightly whether a magnet has a net moment or is an antiferromagnet in 29 of 41, and gave moments to 30 of 43 that have no magnetic order. Its competing phases and elements may have used any of our builds. Put on one zero, their energies agreed within 0.13 meV per atom in nine of ten, but about one magnetic run in fifty ended in another state."}, "notes": ["The moments are spins alone, and a site's is that within a sphere whose radius is about 0.4 of its atom's shortest bond.", "The values with spin–orbit coupling rest on a further run, with no atom moved and the spins started along c. All the others leave it out.", "r²SCAN binds trivalent Yb too weakly, by about 0.6 eV for each Yb atom beyond its usual error, and divalent YbCl₂ by 0.4, in our tests against measurement. It also puts Yb's filled 4f levels too high, which narrows the gap of a compound of divalent Yb or closes it.", "r²SCAN can give a metal moments that are too large, or that the real one lacks, and can choose the wrong order."], "caution": "Some of these results are doubtful; see the notes after them.", "structure": {"cell": {"a": 6.262, "b": 8.798, "c": 3.194}, "sites": [["Yb", "2a", 0, 0, 0], ["Zn", "2b", 0.5, 0, 0], ["Zn", "4f", 0.25, 0.25, 0.5], ["O", "4h", 0.2622, 0, 0.5], ["O", "4i", 0, 0.2616, 0]], "relaxed_in": "r²SCAN", "starting_structure": "a calculated one from the Alexandria database"}, "values": {"magnetic_order": "ferromagnetic", "kind_of_order_is_decided_in_this_method": false, "net_moment_μB_per_formula_unit": 0.32, "magnetisation_T": 0.042, "site_moments_μB": {"Yb": 0.32}, "spin_polarisation_at_fermi_level_percent": -92, "with_spin_orbit": {"sizes_of_spin_moments_μB": {"Yb": 0.22}, "net_spin_moment_μB_per_formula_unit": 0.23}, "without_it_on_the_same_k_points": {"sizes_of_spin_moments_μB": {"Yb": 0.31}, "net_spin_moment_μB_per_formula_unit": 0.32}, "list_of_orders": [{"order": "parallel spins", "energy_meV_per_magnetic_atom": 0}, {"order": "spins opposed in none of the Yb–Yb pairs at 3.20 Å and half at 5.39 Å", "energy_meV_per_magnetic_atom": 0.1}, {"order": "spins opposed in none of the Yb–Yb pairs at 3.20 Å and all at 5.39 Å", "energy_meV_per_magnetic_atom": 0.7}, {"order": "spins opposed in all of the Yb–Yb pairs at 3.20 Å and 1/4 at 5.39 Å", "energy_meV_per_magnetic_atom": 10.7}]}, "ground_state": {"method": "r²SCAN", "program": "dft", "energy_above_hull_meV_per_atom": 220}, "notes_on_the_results": {"notes": ["By their coarse meshes of k-points, the list's energies can be several meV off.", "The polarisation is averaged over about 0.1 eV, and is negative since it favours the minority spin.", "The magnetic order is undecided, since the lowest states are too close to rank with confidence. One of them has opposed spins and no net moment, and the values are for another.", "This is the lowest state found from eight collinear starts. The list's distances and energies, per Yb, are from rougher runs with fewer k-points, on the structure relaxed from parallel spins. With the two compared states relaxed and with the full k-points, the best other state lies 0.1 meV per Yb higher. The list leaves out further states, from +10.7 up.", "With an open 4f shell on Yb, the crystal may really have a gap: in our tests r²SCAN left none in NaYbS₂, to which HSE06 gave 2.2 eV.", "Spin–orbit coupling takes the ground state's density of states at the Fermi level from 0.50 to 0.64 per eV per atom."]}}